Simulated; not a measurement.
{"formula": "ScTa2Ru", "space_group": "Immm", "property": "Bader charges", "method": {"name": "r²SCAN, with Bader's analysis of the density", "program": "our DFT code", "known_error": "In our tests on over 100 crystals, our DFT code's and VASP's mean charges of an element differed by 0.01 e in the median, and by about 0.3 e at most, in perchlorates, where our DFT code's match a calculation with all the electrons."}, "notes": ["A Bader charge is not an oxidation state: in a salt it's usually smaller, and in an alloy it also counts how the atoms share the space.", "Our own script averages the atoms' charges, and gives any maximum of the density on a bond between two like atoms of a non-metal or metalloid to those atoms.", "Electrons between the atoms, as in an electride, count as an atom's unless the density has a maximum there.", "The values leave out spin–orbit coupling."], "values": {"mean_charges_e": {"Sc": 1.46, "Ta": 0.08, "Ru": -1.62}, "mean_basin_volumes_Å3": {"Sc": 10.3, "Ta": 18.5, "Ru": 22.3}}, "structure": {"cell": {"a": 3.199, "b": 4.529, "c": 9.61}, "sites": [["Sc", "2a", 0, 0, 0], ["Ta", "4j", 0.5, 0, 0.2679], ["Ru", "2c", 0.5, 0.5, 0]], "relaxed_in": "r²SCAN", "starting_structure": "a calculated one from the Alexandria database"}, "ground_state": {"method": "r²SCAN", "program": "our DFT code", "energy_above_hull_meV_per_atom": 87, "magnetic_order": "none"}, "run_times": {"this_property": ["Our DFT code, r²SCAN single point with Bader charges (4 atoms, 3,000 k-points): 32 s on 4 vCPUs (Intel Xeon)."]}}